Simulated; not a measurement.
{"formula": "BeP2O6", "space_group": "C222_1", "property": "effective masses", "method": {"name": "r²SCAN without spin–orbit coupling or phonons, as the bare bands' conductivity masses, averaged over each edge's carriers at 300 K", "program": "The DFT code and BoltzTraP2 26.3.1", "known_error": "We have no test on bands as narrow as its holes', whose masses depend strongly on the functional, and whose real carriers often hop as small polarons, while in our tests the electrons' masses of 12 semiconductors were 8% off HSE06's."}, "notes": ["A carrier's mass is the harmonic mean over directions.", "The distance to the next band is the least at one k-point, among the states within 0.1 eV of the edge.", "A density-of-states mass gives the effective density of states at 300 K, and can lie under the conductivity mass where a band isn't parabolic.", "Coordinates of k are in the reciprocal axes of the conventional cell.", "The remaining notes are on the crystal's structure and ground state.", "A real form can lie above another if it is made at high pressure or temperature. DFT can also misrank two forms, as r²SCAN puts rutile above anatase, and hcp Co above bcc.", "The gap in r²SCAN is typically 20 to 30% too narrow, by our tests."], "structure": {"cell": {"a": 10.16, "b": 9.907, "c": 9.063}, "sites": [["Be", "8c", 0.0948, 0.2391, 0.0432], ["P", "4a", 0.9123, 0, 0], ["P", "4b", 0, 0.4446, 0.25], ["P", "8c", 0.2332, 0.3778, 0.7899], ["O", "8c", 0.015, 0.1295, 0.5085], ["O", "8c", 0.0242, 0.3713, 0.1098], ["O", "8c", 0.1173, 0.4559, 0.7112], ["O", "8c", 0.1834, 0.2829, 0.9034], ["O", "8c", 0.1867, 0.0002, 0.3632], ["O", "8c", 0.1856, 0.1795, 0.1706]], "relaxed_in": "r²SCAN", "starting_structure": "a measured one from the Crystallography Open Database"}, "values": {"electron_mass_mₑ": 0.59, "electron_masses_by_direction_mₑ": {"along a": 0.57, "along c": 0.6, "along b": 0.6}, "electron_density_of_states_mass_mₑ": 0.58, "effective_density_of_conduction_states_at_300_K_per_cm3": 1.1e+19, "conduction_bottom_at": "Γ", "distance_to_the_next_conduction_band_eV": 1.48, "hole_mass_mₑ": 4.0, "hole_masses_by_direction_mₑ": {"along c": 3.7, "along a": 3.8, "along b": 4.4}, "hole_density_of_states_mass_mₑ": 3.3, "effective_density_of_valence_states_at_300_K_per_cm3": 1.5e+20, "valence_top_at": "zone-boundary point k = (1, 0, 0)", "distance_to_the_next_valence_band_eV": 0.03}, "ground_state": {"method": "r²SCAN", "program": "dft", "energy_above_hull_meV_per_atom": 11, "magnetic_order": "none"}, "notes_on_the_results": {"notes": ["The remaining notes are on the crystal's structure and ground state.", "The crystal lies 11 meV per atom above another structure of this formula, a measured one (COD 1007017) in space group P2_1/c."]}, "run_times": {"this_property": ["r²SCAN single point with band energies, 5 runs (36 atoms, 32 k-points): from 19 s (bands at 26 k-points) to 78 s (bands at 149 k-points) on 16 vCPUs (AMD EPYC), summing to 4.8 min.", "BoltzTraP2, band interpolation and Boltzmann transport (36 atoms, 9 bands, 233 irreducible k-points): 6 s on 4 vCPUs (Intel Xeon).", "Together these used 77 vCPU-minutes."]}}